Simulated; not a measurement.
{"reaction": "Ru(allyl)2(CO)2 + H2 → Ru(allyl)H(CO)2 + propene", "what": "Exchange of allyl in bis(allyl)dicarbonylruthenium with H2, in the gas", "ligands": {"allyl": "allyl", "CO": "carbonyl"}, "about": "Each species is calculated as one uncharged molecule in vacuum, in its lowest form found, whatever its form in a real solid, liquid or vapour. Molecules are chosen to fill series, and some have never been made.", "series": ["Exchange of X in Ru(CO)2X2 with H2, in the gas"], "method": {"program": "The DFT code, in Gaussian basis sets, with all electrons and scalar relativity (X2C).", "structures": "Shapes, conformers and spins were searched with the learned potential OrbMol-v2. The lowest few of each spin were then relaxed in PBE0-D3(BJ), which also gave the harmonic vibrations. That used x2c-TZVPPall on C and H, and the energies' basis on other atoms.", "energies": "Single points on those structures, each with a search for lower electronic states, in x2c-TZVPPall (quadruple zeta from K on) with added diffuse functions, and with no counterpoise correction. Open shells are unrestricted, and so is a singlet where that lowers it. Each species has the spin that is lowest in ωB97M-V, which is the main method. ωB97M(2) is a double hybrid. Its second-order term can fail badly for a partly filled d shell, above all in the first row.", "CCSD(T)": "On restricted Hartree–Fock orbitals, in x2c-TZVPPall, plus MP2's change on going to x2c-QZVPPall with added diffuse functions. Hf to Hg instead have cc-pwCVTZ-PP and cc-pwCVQZ-PP, with core potentials. The valence is correlated, with any shells just under it, and the rest is frozen. It isn't extrapolated to a complete basis.", "thermal_terms": "An ideal gas at 1 bar, of rigid rotors with PBE0-D3(BJ)'s unscaled harmonic vibrations. The entropy of modes under about 100 cm⁻¹ is damped by Grimme's formula. Only one conformer counts, so entropies and free energies of floppy molecules are rough. All the methods share these terms, and the spin–orbit shift.", "charges_and_bond_orders": "Intrinsic charges and spin populations come from the DFT code's own form of intrinsic atomic orbitals, and bond orders are Wiberg–Mayer indices in similar orbitals.", "spin_orbit_coupling": "Its shift is that of self-consistent two-component PBE0, in a triple-zeta basis with spin–orbit core potentials on heavy atoms. A light degenerate radical has its first-order lowering instead, and a free F, Cl or Br atom has its hydride's shift plus that lowering (an atom's from the DFT code's built-in PBE atom)."}, "check_against_measurements": "This reaction counts as unchecked, as the check had too few cases like it. On 30 measured exchange enthalpies (nearly all the mean, per ligand, of replacing all of a centre's halides, methyls or hydrides with HF or water), ωB97M-V is off by a mean of 5 kJ/mol (11%), and passes the marks that were set beforehand.", "check_of_the_search": "Of 139 random reactions that were searched again, with 2.5 times the effort and other random starts, 0 of 263 species and 2 of 32 saddles came out over 4 kJ/mol lower. The largest fall in a barrier was 41 kJ/mol (13%). The reaction enthalpies moved by a mean of 0.1 kJ/mol (0.04%). That leaves out 1 whose repeat hadn't ended.", "products_less_reactants": {"enthalpy_at_298_K_kJ_per_mol": {"ωB97M-V": 24.8, "PBE0-D3(BJ)": 24.7, "r²SCAN-D4": 27.8, "ωB97M(2)": 48.5, "CCSD(T)": 36.7}, "agreement": "The 5 values agree on its sign. They span 24 kJ/mol, or 96% of ωB97M-V's.", "its_parts_kJ_per_mol": {"ωB97M-V electronic energy": 15.2, "spin–orbit shift": -0.1, "PBE0-D3(BJ) zero-point energy": 13.2, "heating to 298 K": -3.6}, "PBE0-D3(BJ)_entropy_at_298_K_J_per_mol_K": 80, "ωB97M-V_Gibbs_energy_at_1_bar_kJ_per_mol": {"298 K": 1, "500 K": -15, "700 K": -29}, "D3(BJ)_dispersion's_part_of_PBE0's_value_kJ_per_mol": 18.7}, "barrier": {"path": "One step, in the reactant's spin, in which one molecule of the co-reactant binds to the centre, and passes a hydrogen to the leaving ligand's donor atom. No other mechanism was searched, and one may be faster. Oxidative addition followed by reductive elimination, a common path on a centre with d electrons to spare, wasn't searched.", "search": "It's the lowest found in 24 tries with the learned potential OrbMol-v2, refined in PBE0-D3(BJ). Only the potential's own saddle, which lies close by, was followed downhill to both sides.", "check_against_measurements": "This kind of step is unchecked, as the check had no such case. A check on 9 measured activation energies (of β-hydride elimination from alkyls of B, Al and Ga, and of the decay of SiH4, Si2H6 and GeH4) missed its marks, as only 5 gave a saddle in PBE0. With ωB97M-V added for such saddles, 9 of the same cases give one, and ωB97M-V is off by a mean of 10 kJ/mol (6.3%), and most on Si2H6, whose saddle lies under its products. Its changes between like molecules are 83% off, and too few are clear for a verdict.", "from_the_separate_reactants_to_the_saddle_without_tunnelling": {"enthalpy_at_298_K_kJ_per_mol": {"ωB97M-V": 111.7, "PBE0-D3(BJ)": 105.6, "r²SCAN-D4": 110.3, "ωB97M(2)": 124.3, "CCSD(T)": 116.2}, "agreement": "The 5 values agree on its sign. They span 19 kJ/mol, or 17% of ωB97M-V's.", "its_parts_kJ_per_mol": {"ωB97M-V electronic energy": 109.8, "spin–orbit shift": 0.0, "PBE0-D3(BJ) zero-point energy": 7.5, "heating to 298 K": -5.7}, "PBE0-D3(BJ)_entropy_at_298_K_J_per_mol_K": -102, "ωB97M-V_Gibbs_energy_at_1_bar_kJ_per_mol": {"298 K": 142, "500 K": 164, "700 K": 187}, "D3(BJ)_dispersion's_part_of_PBE0's_value_kJ_per_mol": -3.7}, "saddle_in_PBE0-D3(BJ)": {"imaginary_wavenumber_cm⁻¹": 941, "breaking": [{"bond": "H–H", "length_Å": 1.063, "order": 0.38}, {"bond": "Ru–C", "length_Å": 2.286, "order": 0.41}], "forming": [{"bond": "C–H", "length_Å": 1.579, "order": 0.33}, {"bond": "Ru–H", "length_Å": 1.675, "order": 0.39}], "moving_hydrogen's_intrinsic_charge_e": 0.12, "centre's_intrinsic_charge_e": 0.57, "atoms_Å": "Ru 0.000 0.000 0.000; C -0.638 -2.070 -0.687; C -0.670 -1.956 0.710; C 0.462 -1.638 1.483; H 0.224 -2.489 -1.190; H -1.577 -2.177 -1.216; H -1.642 -1.877 1.183; H 0.319 -1.436 2.537; H 1.434 -2.039 1.224; C -1.903 0.664 1.078; C -2.419 2.064 1.146; C -1.863 3.160 0.649; H -2.580 0.079 0.452; H -1.935 0.212 2.073; H -3.373 2.167 1.663; H -0.916 3.139 0.123; H -2.346 4.124 0.748; C 1.724 -0.317 -0.721; O 2.786 -0.442 -1.114; C -0.541 0.998 -1.513; O -0.853 1.539 -2.467; H 0.621 1.292 0.867; H -0.403 1.155 1.119"}}, "rates": {"method": "Transition-state theory for this one path, with no tunnelling or recrossing, for a free precursor molecule in 100 Pa of the co-reactant. It's capped where the step or its reverse would outrun the collisions of hard spheres 5 Å across. Oxidative addition followed by reductive elimination, a common path on a centre with d electrons to spare, wasn't searched. It's the forward rate alone, in the high-pressure limit, so a small molecule at a reactor's pressure can be far slower, and a surface far faster. The rates aren't checked against measurements, and an error of 10 kJ/mol changes one 8-fold at 300 °C. The methods share their entropies, whose error can be tenfold too, and isn't in the spread.", "200 °C": {"log10_of_the_rate_per_s": {"ωB97M-V": -7.8, "PBE0-D3(BJ)": -7.1, "r²SCAN-D4": -7.7, "ωB97M(2)": -9.2, "CCSD(T)": -8.3}, "spread_across_methods_in_powers_of_ten": 2.1, "in_ωB97M-V": {"set_by": "the saddle", "ΔH_kJ_per_mol": 109, "log10_of_the_prefactor_of_exp(−ΔH/RT)_per_s": 4.3}}, "300 °C": {"log10_of_the_rate_per_s": {"ωB97M-V": -5.7, "PBE0-D3(BJ)": -5.1, "r²SCAN-D4": -5.5, "ωB97M(2)": -6.8, "CCSD(T)": -6.1}, "spread_across_methods_in_powers_of_ten": 1.7, "in_ωB97M-V": {"set_by": "the saddle", "ΔH_kJ_per_mol": 109, "log10_of_the_prefactor_of_exp(−ΔH/RT)_per_s": 4.2}}, "400 °C": {"log10_of_the_rate_per_s": {"ωB97M-V": -4.2, "PBE0-D3(BJ)": -3.7, "r²SCAN-D4": -4.0, "ωB97M(2)": -5.1, "CCSD(T)": -4.5}, "spread_across_methods_in_powers_of_ten": 1.5, "in_ωB97M-V": {"set_by": "the saddle", "ΔH_kJ_per_mol": 108, "log10_of_the_prefactor_of_exp(−ΔH/RT)_per_s": 4.2}}}, "species": [{"species": "Ru(allyl)2(CO)2", "name": "bis(allyl)dicarbonylruthenium", "formula": "C8H10O2Ru", "spin": "singlet", "spins_tried": ["singlet", "triplet", "quintet"], "starts_relaxed": {"by the learned potential": 46, "by DFT, until clearly higher": 8}, "in_PBE0-D3(BJ)": {"bonds_to_the_centre": [{"ligand": "allyl", "count": 2, "binds": "by 3 of its 3 possible donor atoms", "distances_Å": {"Ru–C": [2.17, 2.24, 2.265]}, "sum_of_those_bonds'_orders": 1.1, "ligand's_intrinsic_charge_e": -0.26}, {"ligand": "CO", "count": 2, "distances_Å": {"Ru–C": 1.885}, "bond_order": 0.95, "relaxed_force_constant_N_per_m": 292, "ligand's_intrinsic_charge_e": -0.08}], "angles_degrees": {"C–Ru–C": [95], "C–Ru–allyl": [94, 128], "allyl–Ru–allyl": [118]}, "centre's_charge_e": {"intrinsic": 0.67, "Bader": 0.76}, "dipole_moment_D": 2.26, "highest_filled_level_eV": -6.83, "orbital_gap_eV": 6.25, "zero_point_energy_kJ_per_mol": 421.6, "entropy_at_298_K_J_per_mol_K": 446, "strongest_harmonic_infrared_bands_[cm⁻¹,km/mol]": [[524, 60], [603, 65], [626, 56], [2075, 881], [2122, 791]], "atoms_Å": "Ru 0.000 0.000 0.000; C 0.137 -2.195 -0.428; C -0.136 -1.956 0.930; C 0.762 -1.233 1.740; H 1.150 -2.392 -0.753; H -0.638 -2.640 -1.038; H -1.139 -2.141 1.296; H 0.460 -0.986 2.751; H 1.829 -1.353 1.604; C -2.095 0.435 0.741; C -1.125 1.203 1.413; C -0.296 2.101 0.720; H -2.644 0.864 -0.087; H -2.637 -0.317 1.301; H -0.866 0.943 2.433; H -0.687 2.670 -0.114; H 0.518 2.571 1.257; C 1.815 0.224 -0.456; O 2.910 0.414 -0.720; C -0.652 0.472 -1.705; O -1.040 0.705 -2.753"}}, {"species": "H2", "name": "hydrogen", "formula": "H2", "smiles": "[H][H]", "spin": "singlet"}, {"species": "Ru(allyl)H(CO)2", "name": "(allyl)dicarbonylhydridoruthenium", "formula": "C5H6O2Ru", "spin": "singlet", "spins_tried": ["singlet", "triplet", "quintet"], "starts_relaxed": {"by the learned potential": 38, "by DFT, until clearly higher": 5}, "in_PBE0-D3(BJ)": {"bonds_to_the_centre": [{"ligand": "allyl", "count": 1, "binds": "by 3 of its 3 possible donor atoms", "distances_Å": {"Ru–C": [2.198, 2.212, 2.212]}, "sum_of_those_bonds'_orders": 0.99, "ligand's_intrinsic_charge_e": -0.32}, {"ligand": "H", "count": 1, "distances_Å": {"Ru–H": 1.539}, "bond_order": 0.9, "relaxed_force_constant_N_per_m": 298, "ligand's_intrinsic_charge_e": 0.0}, {"ligand": "CO", "count": 2, "distances_Å": {"Ru–C": 1.882}, "bond_order": 1.01, "relaxed_force_constant_N_per_m": 303, "ligand's_intrinsic_charge_e": -0.08}], "angles_degrees": {"C–Ru–C": [96], "C–Ru–H": [84], "C–Ru–allyl": [132], "H–Ru–allyl": [97]}, "centre's_charge_e": {"intrinsic": 0.48, "Bader": 0.68}, "dipole_moment_D": 2.6, "highest_filled_level_eV": -7.33, "orbital_gap_eV": 5.13, "zero_point_energy_kJ_per_mol": 251.9, "entropy_at_298_K_J_per_mol_K": 392, "strongest_harmonic_infrared_bands_[cm⁻¹,km/mol]": [[515, 57], [595, 63], [676, 33], [2077, 1110], [2135, 749]], "atoms_Å": "Ru 0.000 0.000 0.000; C -1.663 -0.701 1.280; C -1.473 -1.615 0.231; C -0.219 -2.201 -0.002; H -1.113 -0.834 2.211; H -2.604 -0.177 1.373; H -2.222 -1.667 -0.552; H 0.428 -2.435 0.844; H -0.065 -2.813 -0.879; H -0.747 0.381 -1.290; C -0.116 1.840 0.376; O -0.216 2.959 0.581; C 1.531 0.126 -1.086; O 2.439 0.196 -1.775"}}, {"species": "propene", "name": "propene", "formula": "C3H6", "smiles": "C=CC", "spin": "singlet"}], "run_times": ["search over shapes, conformers and spins, with the learned potential OrbMol-v2, 4 runs (2 to 21 atoms): 10 to 339 s each on 4 vCPUs (AMD EPYC).", "PBE0-D3(BJ) relaxations and vibrations, in the DFT code, 2 runs (14 to 21 atoms): 347 to 700 s each on 8 vCPUs (AMD EPYC).", "single points in four functionals, with PBE0's charges and bond orders, in the DFT code, 3 runs (14 to 23 atoms): 216 to 356 s each on 8 vCPUs (AMD EPYC, Intel Xeon).", "PBE0-D3(BJ) relaxations and vibrations, in the DFT code, 2 runs (2 to 9 atoms): 3 to 12 s each on 4 vCPUs (AMD EPYC).", "single points in four functionals, with PBE0's charges and bond orders, in the DFT code, 2 runs (2 to 9 atoms): 10 to 27 s each on 4 vCPUs (AMD EPYC).", "PBE0 single points without and with spin–orbit coupling, in the DFT code, 2 runs (21 to 23 atoms): 22 to 28 s each on 8 vCPUs (AMD EPYC).", "CCSD(T) in a triple-zeta basis, and MP2 in a quadruple-zeta one, in the DFT code, 2 runs (21 to 23 atoms): 26 to 34 s each on one H200.", "PBE0 single points without and with spin–orbit coupling, in the DFT code, 3 runs (2 to 14 atoms): 3 to 14 s each on 4 vCPUs (AMD EPYC).", "CCSD(T) in a triple-zeta basis, and MP2 in a quadruple-zeta one, in the DFT code (2 atoms): 3 s on 4 vCPUs (AMD EPYC).", "CCSD(T) in a triple-zeta basis, and MP2 in a quadruple-zeta one, in the DFT code (14 atoms): 256 s on 16 vCPUs (AMD EPYC).", "CCSD(T) in a triple-zeta basis, and MP2 in a quadruple-zeta one, in the DFT code (9 atoms): 7 s on 8 vCPUs (AMD EPYC).", "search for the saddle point, with the learned potential OrbMol-v2 (23 atoms): 643 s on 4 vCPUs (AMD EPYC).", "PBE0-D3(BJ) saddle search and vibrations, in the DFT code (23 atoms): 363 s on 8 vCPUs (Intel Xeon)."]}